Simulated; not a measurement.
{"formula": "Zr4MnIr3", "space_group": "I4/mmm", "property": "Mössbauer parameters", "of": {"nucleus": "193Ir"}, "method": {"name": "r²SCAN", "program": "dft", "known_error": "These runs use the DFT code's usual PAW data, as the ground state did."}, "notes": ["The hyperfine field rests on the calculated magnetic order, leaves out its orbital and dipolar parts, which can be as large, and isn't given as a value. It has hardly been tested at this nucleus, and may be several times off.", "Spin–orbit coupling is left out, which can move the gradients at and beside Ir. In our tests it moved some heavy elements' by next to nothing, and Bi's in Bi₂Se₃ by over half.", "The gradients are those of the magnetic state, whose order, uneven filling of the orbitals or slight distortion can give a site a gradient or an asymmetry that the structure's symmetry forbids.", "The remaining notes are on the crystal's structure and ground state.", "r²SCAN can give a metal moments that are too large, or that the real one lacks, and can choose the wrong order."], "structure": {"cell": {"a": 4.694, "c": 13.118}, "sites": [["Zr", "8g", 0, 0.5, 0.1256], ["Mn", "2a", 0, 0, 0], ["Ir", "2b", 0, 0, 0.5], ["Ir", "4e", 0, 0, 0.2339]], "relaxed_in": "r²SCAN", "starting_structure": "a calculated one from the Alexandria database"}, "values": {"sites": {"Ir1": {"isomer_shift_mm_per_s": 1.93, "quadrupole_splitting_mm_per_s": 2.41, "Vzz_1e21_V_per_m2": 15.6, "asymmetry": 0, "Vzz_axis": "along c", "contact_hyperfine_field_T": null}, "Ir2": {"isomer_shift_mm_per_s": 1.87, "quadrupole_splitting_mm_per_s": -1.61, "Vzz_1e21_V_per_m2": -10.4, "asymmetry": 0, "Vzz_axis": "along c (towards a neighbouring Mn)", "contact_hyperfine_field_T": null}}, "mean_isomer_shift_mm_per_s": 1.89}, "ground_state": {"method": "r²SCAN", "program": "dft", "energy_above_hull_meV_per_atom": 114, "magnetic_order": "ferromagnetic"}, "notes_on_the_results": {"notes": ["The parameters are for atoms at rest. Velocities are for the γ ray of 73 keV. The splitting has the sign of eQVzz, for the ground level's tabulated quadrupole moment Q of +751 mb (Stone, IAEA, INDC(NDS)-0833, 2021). A site's number counts its element's sites in the structure's order.", "At Ir1 the calculation gives a contact hyperfine field of +95.2 T, counted as positive along the crystal's net spin moment.", "At Ir2 the calculation gives a contact hyperfine field of +51.5 T, counted as positive along the crystal's net spin moment.", "By Löwdin's projections in the DFT code, Ir1's d orbitals hold 7.97 electrons, and dxy + dx²−y² − (dxz + dyz)/2 − dz² is −0.02, with z along the axis of Vzz; Ir2's d orbitals hold 8.04 electrons, and dxy + dx²−y² − (dxz + dyz)/2 − dz² is 0.00, with z along the axis of Vzz. These counts move charge from anions to cations, so they compare only between sites with like neighbours, and to about 0.03 electron. A positive imbalance makes Vzz more positive, but uneven p orbitals, which aren't counted, often outweigh it.", "The isomer shift is against Ir metal, from the density at the nucleus by a straight line that is fitted to the measured shifts of 7 sites. So few sites make the known error itself unsure, and five of them are complex ions, which we calculated in salts of our own choice."]}, "run_times": {"this_property": ["r²SCAN single point with electric field gradients (8 atoms, 3,087 k-points, spin-polarised): 48 s on 16 vCPUs (Intel Xeon).", "r²SCAN single point with electric field gradients on a coarser k-mesh as a check (8 atoms, 1,600 k-points, spin-polarised): 3.9 min on 4 vCPUs (Intel Xeon).", "r²SCAN single point (8 atoms, 784 k-points, spin-polarised): 2.5 min on 4 vCPUs (Intel Xeon).", "Together these used 38 vCPU-minutes."]}}